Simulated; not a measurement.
{"subject": "Diffusion of W in place of Ti, with one Ti vacancy, along the Σ3 (111)[1-10] symmetric tilt boundary of TiN (rock salt)", "series": ["Vacancies, alone or with a guest, diffusing along the Σ3 (111)[1-10] symmetric tilt boundary of TiN (rock salt), in which the moving element changes", "Diffusion of W in place of Ti, with one Ti vacancy, along grain boundaries of TiN (rock salt), in which the boundary changes"], "method": "Plane-wave PAW r²SCAN, at a cutoff of 510 eV, with no spin–orbit coupling, zero-point energy, tunnelling or entropy. The periodic cell has 180 sites and one defect, 9.0 Å from its images. Its size is fixed, as are the atoms at its second boundary, 12.3 Å away. The perfect crystal's cell has 128 sites, and meshes that are about as dense. A learned potential proposed the defect's forms and the hops between them, some of several atoms at once, within about 4.5 Å of the boundary. An optimiser of ours then relaxed on r²SCAN's forces the forms that might be lowest, and the forms and saddles of the lowest routes, aiming at 0.03 eV/Å, on 6 k-points and with a Gaussian smearing of 0.25 eV. Those runs had no spin. It passed by those of the host's hops that the potential, corrected by the case's DFT results, put about 0.3 eV or more under their route's top. Hops in which atoms pass from site to site in a ring round the cell were left out. Each relaxed hop was traced from end to end, in steps that move no atom by more than about 1 Å, so a short one may have no points but its ends and its top. No frequencies were calculated. Each energy is a single point on 34 k-points, with a search for lower electronic states, extrapolated from a smearing of 0.15 eV. There the program solves a few k-points and interpolates to the rest, and the search's trials take a coarser mesh. The other methods are such single points on r²SCAN's deciding structures, on 34 k-points, scaled to their own volume of TiN: PBEsol (480 eV, lengths × 0.9931) and RPBE (480 eV, lengths × 1.01). Lengths, charges and moments are r²SCAN's. A route is a chain of hops that carries W on without end, at least partly along the named direction, and its migration barrier is its highest point over that defect's lowest form. A guest and its vacancy or extra atom travel together, within about half the cell's width, so routes on which they part are left out. Of the host's atoms only Ti was sent from site to site, so forms and routes with antisites weren't sought, though any that turned up count. They could raise or lower the barrier. Each migration barrier counts from the lowest state in its own cell, so where the boundary binds the mover it can have a higher one than the crystal and still carry more.", "known_errors": "In random cases without a gap, a second search, twice as hard and on another potential, changed the easiest direction's value by 0.03 eV on average (2% of the mean value), and by over 0.1 eV in 4 of 32, and the other direction's by 0.02 eV on average (1% of the mean value), and by over 0.1 eV in 3 of 32. In tests, mostly of metals' grain boundaries, a new search in a cell of about twice the area changed the easiest direction's value by 0.15 eV on average (8% of the mean value), and by over 0.1 eV in 7 of 12, and the other direction's by 0.13 eV on average (6% of the mean value), and by over 0.1 eV in 3 of 11. One ordered boundary or interface at 0 K isn't a real one, which is more disordered and has many routes.", "lab_check": "Too few measurements could be compared to pass or fail our migration barriers in conducting compounds. The mean error of r²SCAN was 1.56 eV for 3 loosely measured activation energies of guests in films of TiN (205% of their size, with all of ours too high). Such measurements disagree widely, and a film may have open gaps between its grains.", "clean_boundary": {"method": "r²SCAN", "crystal": "rock salt", "sigma": 3, "disorientation_deg": 60.0, "energy_J_m2": 0.437, "excess_volume_A": 0.09, "roomiest_hole_radius_A": 1.84, "roomiest_hole_radius_in_the_bulk_A": 1.83, "repeat_in_coincidence_cells": 1, "found_by": "A search of 1,149 trials on interatomic potentials, ranked by the learned PET-MAD, varied the grains' slide, the boundary's number of atoms and its repeat, at the crystal's composition. r²SCAN relaxed the lowest candidates, and this is the lowest of those that ended soundly, or the simplest that ties with it."}, "in_the_perfect_crystal": [{"defect": "W in place of Ti, with one Ti vacancy", "searched": {"PET-MAD": {"starts": 20, "forms": 4, "paths": 11}, "r²SCAN": {"forms": 2, "paths": 1}}, "forms": [{"form": "A", "W": {"neighbours_A": {"N": [2.07, 2.07, 2.14, 2.14, 2.18, 2.18]}, "next_atom_beyond_those_A": 2.9, "Voronoi_volume_A3": 9.7, "from_the_nearest_Ti_site_A": 0.09, "Bader_charge_e": 1.89}, "emptiest_Ti_site_before_it_was_emptied": {"neighbours_A": {"N": [2.12, 2.12, 2.12, 2.12, 2.12, 2.12]}, "next_atom_beyond_those_A": 2.99, "Voronoi_volume_A3": 9.5}, "nearest_atom_to_that_site_now_A": 2.14, "W_to_that_A": 2.9, "over_the_lowest_form_eV": {"r²SCAN": 0.0}}, {"form": "B", "W": {"neighbours_A": {"N": [2.13, 2.14, 2.14, 2.14, 2.14, 2.15]}, "next_atom_beyond_those_A": 2.9, "Voronoi_volume_A3": 9.8, "from_the_nearest_Ti_site_A": 0.09, "Bader_charge_e": 1.75}, "emptiest_Ti_site_before_it_was_emptied": {"neighbours_A": {"N": [2.12, 2.12, 2.12, 2.12, 2.12, 2.12]}, "next_atom_beyond_those_A": 2.99, "Voronoi_volume_A3": 9.5}, "nearest_atom_to_that_site_now_A": 2.17, "W_to_that_A": 4.32, "over_the_lowest_form_eV": {"r²SCAN": 0.07}}], "main_hops": [{"hop": 1, "between_forms": ["A", "A"], "atoms_that_move_A": [["W", 2.81]], "W_at_the_top": {"neighbours_A": {"N": [1.89, 1.89, 2.09, 2.09]}, "next_atom_beyond_those_A": 2.49, "Voronoi_volume_A3": 10.7, "Bader_charge_e": 1.84}, "top_over_its_two_ends_eV": {"r²SCAN": [4.42, 4.42]}, "top_over_the_lowest_form_eV": {"r²SCAN": 4.42}}], "lowest_route_in_any_direction": {"hops_in_a_repeat": 4, "repeat_A": 3.0, "highest_hop": 1, "migration_barrier_eV": {"r²SCAN": 4.42, "PBEsol": 4.69, "RPBE": 4.12}}}], "at_the_boundary": [{"defect": "W in place of Ti, with one Ti vacancy", "searched": {"PET-MAD": {"starts": 46, "forms": 21, "paths": 100}, "r²SCAN": {"forms": 4, "paths": 1}}, "forms": [{"form": "A", "W": {"height_A": 0.05, "neighbours_A": {"N": [2.11, 2.11, 2.14, 2.15, 2.16, 2.17]}, "next_atom_beyond_those_A": 2.94, "Voronoi_volume_A3": 10.1, "from_the_nearest_Ti_site_A": 0.06, "Bader_charge_e": 1.64}, "emptiest_Ti_site_before_it_was_emptied": {"height_A": 2.48, "neighbours_A": {"N": [2.1, 2.1, 2.1, 2.12, 2.12, 2.12]}, "next_atom_beyond_those_A": 2.99, "Voronoi_volume_A3": 9.3}, "nearest_atom_to_that_site_now_A": 2.13, "W_to_that_A": 2.97, "over_the_lowest_form_eV": {"r²SCAN": 0.0}}, {"form": "B", "W": {"height_A": 0.01, "neighbours_A": {"N": [2.12, 2.13, 2.14, 2.15, 2.15, 2.15]}, "next_atom_beyond_those_A": 2.94, "Voronoi_volume_A3": 10.0, "from_the_nearest_Ti_site_A": 0.02, "Bader_charge_e": 1.58}, "emptiest_Ti_site_before_it_was_emptied": {"height_A": 2.48, "neighbours_A": {"N": [2.1, 2.1, 2.1, 2.12, 2.12, 2.12]}, "next_atom_beyond_those_A": 2.99, "Voronoi_volume_A3": 9.3}, "nearest_atom_to_that_site_now_A": 2.16, "W_to_that_A": 4.27, "over_the_lowest_form_eV": {"r²SCAN": 0.04}}, {"form": "C", "W": {"height_A": 0.0, "neighbours_A": {"N": [2.12, 2.12, 2.14, 2.14, 2.15, 2.15]}, "next_atom_beyond_those_A": 2.93, "Voronoi_volume_A3": 10.1, "from_the_nearest_Ti_site_A": 0.03, "Bader_charge_e": 1.71}, "emptiest_Ti_site_before_it_was_emptied": {"height_A": 0.0, "neighbours_A": {"N": [2.16, 2.16, 2.16, 2.16, 2.16, 2.16]}, "next_atom_beyond_those_A": 2.99, "Voronoi_volume_A3": 10.3}, "nearest_atom_to_that_site_now_A": 2.24, "W_to_that_A": 3.0, "over_the_lowest_form_eV": {"r²SCAN": 0.62}}, {"form": "D", "W": {"height_A": 0.0, "neighbours_A": {"N": [2.01, 2.01]}, "next_atom_beyond_those_A": 2.21, "Voronoi_volume_A3": 10.2, "from_the_nearest_Ti_site_A": 1.59, "Bader_charge_e": 1.92}, "emptiest_Ti_site_before_it_was_emptied": {"height_A": 0.0, "neighbours_A": {"N": [2.16, 2.16, 2.16, 2.16, 2.16, 2.16]}, "next_atom_beyond_those_A": 2.99, "Voronoi_volume_A3": 10.3}, "nearest_atom_to_that_site_now_A": 1.59, "W_to_that_A": 1.59, "over_the_lowest_form_eV": {"r²SCAN": 3.82}}], "main_hops": [{"hop": 1, "between_forms": ["C", "D"], "atoms_that_move_A": [["W", 1.61]], "W_at_the_top": {"height_A": 0.07, "neighbours_A": {"N": [2.0, 2.0, 2.1, 2.16]}, "next_atom_beyond_those_A": 2.43, "Voronoi_volume_A3": 10.9, "Bader_charge_e": 1.74, "moment_muB": 0.51}, "top_over_its_two_ends_eV": {"r²SCAN": [3.68, 0.49]}, "top_over_the_lowest_form_eV": {"r²SCAN": 4.3}}], "lowest_route_along_[1-10]": {"hops_in_a_repeat": 6, "repeat_A": {"[1-10]": 1.5, "[11-2]": 2.59}, "highest_hop": 1, "migration_barrier_eV": {"r²SCAN": 4.3, "PBEsol": 4.52, "RPBE": 4.03}}, "lowest_route_along_[11-2]": {"hops_in_a_repeat": 6, "repeat_A": {"[1-10]": 1.5, "[11-2]": 2.59}, "highest_hop": 1, "migration_barrier_eV": {"r²SCAN": 4.3, "PBEsol": 4.52, "RPBE": 4.03}}}], "result": {"in the perfect crystal": {"migration_barrier_eV": {"r²SCAN": 4.42, "PBEsol": 4.69, "RPBE": 4.12}}, "along [1-10]": {"migration_barrier_eV": {"r²SCAN": 4.3, "PBEsol": 4.52, "RPBE": 4.03}}, "along [11-2]": {"migration_barrier_eV": {"r²SCAN": 4.3, "PBEsol": 4.52, "RPBE": 4.03}}, "segregation_energy_eV_negative_if_bound": {"r²SCAN": -0.6, "PBEsol": -0.58, "RPBE": -0.52}, "easiest_top_over_the_lowest_state_in_the_perfect_crystal_eV": {"r²SCAN": 3.7, "PBEsol": 3.95, "RPBE": 3.51}, "easiest_direction_less_the_perfect_crystal_eV": {"r²SCAN": -0.11, "PBEsol": -0.17, "RPBE": -0.08}, "agreement": "The methods agree on the sign. In r²SCAN, PBEsol and RPBE the migration barrier is lower along the boundary. They span 0.09 eV, or 53% of the largest.", "with_the_segregation_energy_counted": {"about": "That difference plus the segregation energy is the change in the activation energy of the flux that this defect carries, while it's dilute and in equilibrium with the perfect crystal. A strongly bound one soon fills its sites, and then gains less. Another defect may carry more.", "easiest_direction_less_the_perfect_crystal_eV": {"r²SCAN": -0.72, "PBEsol": -0.75, "RPBE": -0.61}, "agreement": "The methods agree on the sign. In r²SCAN, PBEsol and RPBE that flux has a lower activation energy along the boundary. They span 0.14 eV, or 19% of the largest."}, "log10_rates": {"about": "The common logarithm of (kT/h) exp(−E/kT), per second, with that migration barrier as E. The prefactor is assumed, and entropies and correlation are left out, so it may be off by a few powers of ten. It's for a defect that is already there.", "at_100_C": {"easiest direction": {"r²SCAN": -45.2, "PBEsol": -48.2, "RPBE": -41.5, "spread": 6.7}, "perfect crystal": {"r²SCAN": -46.8, "PBEsol": -50.5, "RPBE": -42.8, "spread": 7.7}}, "at_400_C": {"easiest direction": {"r²SCAN": -19.0, "PBEsol": -20.7, "RPBE": -17.0, "spread": 3.7}, "perfect crystal": {"r²SCAN": -19.9, "PBEsol": -22.0, "RPBE": -17.7, "spread": 4.3}}}}, "structures": {"of": "W in place of Ti, with one Ti vacancy, at the boundary, relaxed in r²SCAN", "cell_A": [[8.9778, 0.0, 0.0], [4.4889, 7.775, 0.0], [0.0, 0.0, 24.6156]], "boundary_at_z_A": 12.31, "symbols": "N N N N N N N N N N N N N N N N N N Ti Ti Ti Ti Ti Ti Ti Ti Ti N N N N N N N N N N N N N N N N N N N N N N N N N N N N N N N N N N N N N N N N N N N N N N N N N N N N N N N N N N N N N N N N N N N N N N N N Ti Ti Ti Ti Ti Ti Ti Ti Ti Ti Ti Ti Ti Ti Ti Ti Ti Ti Ti Ti Ti Ti Ti Ti Ti Ti Ti Ti Ti Ti Ti Ti Ti Ti Ti Ti Ti Ti Ti Ti Ti Ti Ti Ti Ti Ti Ti Ti Ti Ti Ti Ti Ti Ti Ti Ti Ti Ti Ti Ti Ti Ti Ti Ti Ti Ti Ti Ti Ti Ti Ti Ti Ti Ti Ti Ti Ti Ti Ti W", "lowest_form_A": [[0.75, 0.43, 1.29], [0.75, 0.43, 23.32], [2.24, 3.02, 1.29], [2.24, 3.02, 23.32], [3.74, 5.62, 1.29], [3.74, 5.62, 23.32], [3.74, 0.43, 1.29], [3.74, 0.43, 23.32], [5.24, 3.02, 1.29], [5.24, 3.02, 23.32], [6.73, 5.62, 1.29], [6.73, 5.62, 23.32], [6.73, 0.43, 1.29], [6.73, 0.43, 23.32], [8.23, 3.02, 1.29], [8.23, 3.02, 23.32], [9.73, 5.62, 1.29], [9.73, 5.62, 23.32], [3.74, 2.16, 0.0], [5.24, 4.75, 0.0], [6.73, 7.34, 0.0], [6.73, 2.16, 0.0], [8.23, 4.75, 0.0], [9.73, 7.34, 0.0], [9.73, 2.16, 0.0], [11.22, 4.75, 0.0], [12.72, 7.34, 0.0], [3.74, 2.16, 3.71], [2.24, 1.3, 6.16], [0.69, 0.4, 8.55], [3.79, 2.19, 11.03], [3.74, 2.16, 13.59], [0.75, 0.43, 16.0], [2.25, 1.3, 18.46], [3.74, 2.16, 20.91], [5.24, 4.75, 3.7], [3.74, 3.88, 6.16], [2.24, 3.09, 8.56], [5.23, 4.76, 11.0], [5.23, 4.76, 13.6], [2.24, 3.03, 16.0], [3.74, 3.89, 18.46], [5.24, 4.75, 20.91], [6.73, 7.34, 3.71], [5.24, 6.48, 6.16], [3.74, 5.62, 8.59], [6.72, 7.31, 11.03], [6.72, 7.35, 13.58], [3.74, 5.61, 16.0], [5.24, 6.48, 18.46], [6.73, 7.34, 20.91], [6.73, 2.16, 3.7], [5.23, 1.3, 6.16], [3.8, 0.4, 8.56], [6.74, 2.15, 11.0], [6.74, 2.15, 13.6], [3.74, 0.43, 16.0], [5.24, 1.3, 18.46], [6.73, 2.16, 20.91], [8.23, 4.75, 3.7], [6.73, 3.89, 6.16], [5.23, 3.02, 8.61], [8.23, 4.75, 11.0], [8.23, 4.75, 13.59], [5.24, 3.02, 16.0], [6.74, 3.89, 18.46], [8.23, 4.75, 20.91], [9.72, 7.35, 3.7], [8.22, 6.48, 6.16], [6.73, 5.62, 8.6], [9.72, 7.35, 11.0], [9.72, 7.35, 13.59], [6.74, 5.62, 16.0], [8.23, 6.48, 18.46], [9.73, 7.34, 20.91], [9.73, 2.16, 3.71], [8.23, 1.3, 6.16], [6.73, 0.43, 8.59], [9.69, 2.16, 11.03], [9.72, 2.14, 13.58], [6.73, 0.43, 16.0], [8.23, 1.3, 18.46], [9.73, 2.16, 20.91], [11.22, 4.74, 3.7], [9.72, 3.88, 6.16], [8.23, 3.02, 8.6], [11.22, 4.74, 11.0], [11.23, 4.75, 13.59], [8.23, 3.03, 16.0], [9.73, 3.89, 18.46], [11.22, 4.75, 20.91], [12.72, 7.35, 3.7], [11.22, 6.48, 6.12], [9.73, 5.62, 8.61], [12.73, 7.35, 11.0], [12.74, 7.36, 13.58], [9.73, 5.62, 15.99], [11.22, 6.48, 18.45], [12.72, 7.34, 20.91], [2.24, 1.3, 2.48], [0.75, 0.43, 4.95], [3.7, 2.13, 7.43], [2.26, 1.3, 14.81], [3.74, 2.16, 17.24], [0.75, 0.43, 19.67], [2.24, 1.3, 22.13], [3.74, 3.89, 2.48], [2.24, 3.02, 4.95], [5.23, 4.75, 7.36], [3.7, 3.81, 9.84], [2.25, 2.98, 12.25], [3.74, 3.89, 14.77], [5.24, 4.75, 17.25], [2.24, 3.02, 19.67], [3.74, 3.89, 22.13], [5.24, 6.48, 2.48], [3.73, 5.62, 4.93], [6.73, 7.39, 7.43], [5.27, 6.53, 9.79], [3.76, 5.62, 12.29], [5.24, 6.46, 14.81], [6.73, 7.34, 17.24], [3.74, 5.62, 19.67], [5.24, 6.48, 22.13], [5.24, 1.3, 2.48], [3.74, 0.43, 4.95], [6.73, 2.15, 7.36], [5.16, 1.3, 9.83], [3.71, 0.46, 12.25], [5.24, 1.29, 14.77], [6.73, 2.16, 17.25], [3.74, 0.43, 19.67], [5.24, 1.3, 22.13], [6.73, 3.89, 2.47], [5.24, 3.02, 4.95], [8.23, 4.75, 7.37], [6.74, 3.89, 9.86], [5.26, 3.04, 12.32], [6.74, 3.89, 14.79], [8.23, 4.75, 17.24], [5.24, 3.02, 19.67], [6.74, 3.89, 22.13], [8.23, 6.48, 2.48], [6.73, 5.61, 4.95], [9.75, 7.33, 7.32], [8.18, 6.55, 9.83], [6.72, 5.61, 12.32], [8.24, 6.48, 14.77], [9.73, 7.35, 17.24], [6.74, 5.62, 19.67], [8.23, 6.48, 22.13], [8.23, 1.3, 2.48], [6.73, 0.42, 4.93], [9.76, 2.13, 7.42], [8.29, 1.3, 9.79], [6.75, 0.44, 12.29], [8.21, 1.3, 14.81], [9.73, 2.16, 17.24], [6.73, 0.43, 19.67], [8.23, 1.3, 22.13], [9.72, 3.89, 2.48], [8.22, 3.02, 4.95], [11.22, 4.78, 7.32], [9.76, 3.81, 9.83], [8.21, 3.01, 12.32], [9.73, 3.9, 14.77], [11.23, 4.75, 17.24], [8.23, 3.02, 19.67], [9.73, 3.89, 22.13], [11.22, 6.48, 2.48], [9.74, 5.62, 4.93], [12.69, 7.33, 7.31], [11.21, 6.47, 9.79], [9.73, 5.62, 12.29], [11.22, 6.48, 14.78], [12.72, 7.34, 17.24], [9.73, 5.62, 19.67], [11.22, 6.48, 22.13], [0.77, 0.44, 12.26]], "top_of_the_easiest_route_A": [[0.75, 0.43, 1.29], [0.75, 0.43, 23.32], [2.24, 3.02, 1.29], [2.24, 3.02, 23.32], [3.74, 5.62, 1.29], [3.74, 5.62, 23.32], [3.74, 0.43, 1.29], [3.74, 0.43, 23.32], [5.24, 3.02, 1.29], [5.24, 3.02, 23.32], [6.73, 5.62, 1.29], [6.73, 5.62, 23.32], [6.73, 0.43, 1.29], [6.73, 0.43, 23.32], [8.23, 3.02, 1.29], [8.23, 3.02, 23.32], [9.73, 5.62, 1.29], [9.73, 5.62, 23.32], [3.74, 2.16, 0.0], [5.24, 4.75, 0.0], [6.73, 7.34, 0.0], [6.73, 2.16, 0.0], [8.23, 4.75, 0.0], [9.73, 7.34, 0.0], [9.73, 2.16, 0.0], [11.22, 4.75, 0.0], [12.72, 7.34, 0.0], [3.75, 2.16, 3.7], [2.26, 1.3, 6.15], [0.78, 0.43, 8.59], [3.85, 2.14, 10.94], [3.6, 2.07, 13.54], [0.71, 0.42, 16.04], [2.23, 1.29, 18.46], [3.73, 2.16, 20.92], [5.25, 4.75, 3.7], [3.76, 3.89, 6.15], [2.27, 3.04, 8.59], [5.24, 4.76, 11.02], [5.2, 4.75, 13.58], [2.22, 3.04, 16.04], [3.73, 3.88, 18.47], [5.23, 4.75, 20.92], [6.74, 7.35, 3.7], [5.26, 6.48, 6.14], [3.77, 5.61, 8.59], [6.8, 7.37, 11.03], [6.75, 7.34, 13.62], [3.72, 5.6, 16.01], [5.22, 6.47, 18.47], [6.72, 7.34, 20.92], [6.74, 2.16, 3.7], [5.25, 1.3, 6.14], [3.78, 0.42, 8.57], [6.77, 2.14, 11.01], [6.72, 2.14, 13.6], [3.73, 0.42, 16.04], [5.22, 1.3, 18.47], [6.72, 2.16, 20.92], [8.24, 4.75, 3.7], [6.75, 3.89, 6.15], [5.27, 3.03, 8.59], [8.26, 4.74, 11.02], [8.22, 4.74, 13.6], [5.2, 3.01, 16.0], [6.71, 3.88, 18.46], [8.22, 4.75, 20.92], [9.74, 7.34, 3.7], [8.24, 6.48, 6.14], [6.76, 5.62, 8.61], [9.8, 7.31, 10.97], [9.75, 7.31, 13.62], [6.7, 5.61, 16.01], [8.21, 6.48, 18.48], [9.72, 7.34, 20.92], [9.74, 2.16, 3.7], [8.25, 1.3, 6.14], [6.77, 0.44, 8.56], [9.68, 2.19, 10.96], [9.61, 2.21, 13.72], [6.7, 0.44, 16.05], [8.21, 1.29, 18.47], [9.72, 2.16, 20.92], [11.23, 4.75, 3.7], [9.75, 3.89, 6.15], [8.26, 3.02, 8.6], [11.24, 4.81, 10.96], [11.2, 4.81, 13.65], [8.2, 3.02, 16.02], [9.71, 3.89, 18.47], [11.22, 4.75, 20.92], [12.73, 7.34, 3.7], [11.24, 6.48, 6.14], [9.74, 5.61, 8.58], [12.7, 7.31, 10.98], [12.66, 7.31, 13.65], [9.69, 5.61, 16.04], [11.2, 6.48, 18.47], [12.71, 7.34, 20.92], [2.25, 1.3, 2.48], [0.76, 0.43, 4.94], [3.77, 2.17, 7.36], [2.31, 1.32, 9.78], [2.22, 1.3, 14.92], [3.73, 2.16, 17.25], [0.73, 0.43, 19.68], [2.24, 1.3, 22.14], [3.74, 3.89, 2.48], [2.26, 3.02, 4.94], [5.27, 4.76, 7.37], [3.74, 3.87, 9.89], [3.67, 3.85, 14.7], [5.22, 4.74, 17.23], [2.23, 3.02, 19.68], [3.74, 3.89, 22.14], [5.24, 6.48, 2.48], [3.75, 5.62, 4.94], [6.75, 7.34, 7.37], [5.23, 6.49, 9.85], [3.68, 5.64, 12.3], [5.17, 6.48, 14.77], [6.71, 7.32, 17.26], [3.72, 5.61, 19.68], [5.23, 6.48, 22.14], [5.24, 1.3, 2.48], [3.76, 0.43, 4.94], [6.76, 2.15, 7.35], [5.28, 1.29, 9.79], [3.96, 0.35, 12.27], [5.19, 1.28, 14.78], [6.7, 2.15, 17.26], [3.73, 0.43, 19.68], [5.23, 1.3, 22.14], [6.74, 3.89, 2.48], [5.25, 3.03, 4.93], [8.26, 4.75, 7.36], [6.76, 3.89, 9.81], [5.23, 2.99, 12.28], [6.69, 3.88, 14.8], [8.21, 4.75, 17.26], [5.22, 3.03, 19.68], [6.73, 3.89, 22.14], [8.24, 6.48, 2.48], [6.75, 5.61, 4.93], [9.75, 7.34, 7.34], [8.25, 6.47, 9.82], [6.76, 5.6, 12.3], [8.19, 6.46, 14.8], [9.7, 7.34, 17.26], [6.71, 5.61, 19.68], [8.23, 6.48, 22.14], [8.23, 1.3, 2.48], [6.75, 0.43, 4.93], [9.74, 2.17, 7.37], [8.25, 1.25, 9.82], [6.8, 0.38, 12.3], [8.18, 1.25, 14.8], [9.69, 2.16, 17.26], [6.72, 0.43, 19.69], [8.22, 1.3, 22.14], [9.73, 3.89, 2.48], [8.24, 3.03, 4.94], [11.25, 4.75, 7.36], [9.79, 3.9, 9.86], [8.2, 3.04, 12.32], [9.72, 3.9, 14.78], [11.21, 4.74, 17.25], [8.21, 3.02, 19.68], [9.72, 3.89, 22.14], [11.23, 6.48, 2.48], [9.74, 5.61, 4.93], [12.76, 7.36, 7.35], [11.24, 6.49, 9.76], [9.8, 5.58, 12.31], [11.18, 6.49, 14.84], [12.71, 7.35, 17.27], [9.71, 5.61, 19.69], [11.22, 6.48, 22.14], [1.67, 1.16, 12.37]]}, "run_times": ["search for forms and paths on the learned potential PET-MAD (179 atoms): 757 s on 16 vCPUs (Intel Xeon).", "force constants on the learned potential PET-MAD, from which DFT's optimiser starts, 4 runs (179 atoms): 46 to 91 s each on 8 vCPUs (AMD EPYC, Intel Xeon).", "r²SCAN relaxations of forms, paths and saddles in the DFT code, 4 runs (179 atoms): 18 to 27 s each on one H100.", "search for forms and paths on the learned potential PET-MAD, 6 runs (127 to 179 atoms): 3 to 466 s each on 8 vCPUs (AMD EPYC, Intel Xeon).", "r²SCAN single point, with a search for lower electronic states, in the DFT code, 8 runs (127 to 179 atoms): 32 to 68 s each on one H100.", "PBEsol stresses of the perfect crystal, for its lattice, in the DFT code (2 atoms): 5 s on 16 vCPUs (AMD EPYC).", "PBEsol single point, with a search for lower electronic states, in the DFT code, 5 runs (127 to 179 atoms): 21 to 33 s each on one H100.", "RPBE stresses of the perfect crystal, for its lattice, in the DFT code (2 atoms): 5 s on 16 vCPUs (AMD EPYC).", "RPBE single point, with a search for lower electronic states, in the DFT code, 5 runs (127 to 179 atoms): 22 to 40 s each on one H100.", "r²SCAN single point, with a search for lower electronic states, in the DFT code, 2 runs (128 to 180 atoms): 316 to 654 s each on 16 vCPUs (AMD EPYC).", "PBEsol single point, with a search for lower electronic states, in the DFT code, 2 runs (128 to 180 atoms): 151 to 348 s each on 16 vCPUs (AMD EPYC).", "RPBE single point, with a search for lower electronic states, in the DFT code, 2 runs (128 to 180 atoms): 141 to 411 s each on 16 vCPUs (AMD EPYC).", "r²SCAN relaxations of forms, paths and saddles in the DFT code, 3 runs (127 atoms): 694 to 943 s each on 8 vCPUs (AMD EPYC 9755)."]}